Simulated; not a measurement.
{"formula": "MnCr2HfS6", "space_group": "R3", "property": "refractive index and optical absorption", "method": {"name": "r²SCAN by independent particles, moved to HSE06's gap, without excitons, local fields, phonons or spin–orbit coupling", "program": "dft", "known_error": "We have no test on magnets, and in our tests on 54 other crystals with direct gaps over 1.2 eV, it missed the refractive index measured below the gap by 3% on average."}, "notes": ["In a magnet one shift for all transitions is crude, and those within an ion's own shell, which colour many such crystals, are missing.", "HSE06 can open a false gap in a magnetic chalcogenide, pnictide or intermetallic compound of V, Cr, Fe, Co or Ni that is really a metal, or make a real gap far too wide: in one of our tests three times the measured one.", "The onsets share the error of HSE06's gap. In our tests on 44 magnetic insulators of 3d metals, HSE06 missed the measured gap, mostly an edge of absorption, by 0.7 eV on average, and was usually too wide.", "Coordinates of k are in the reciprocal axes of the conventional cell.", "The remaining notes are on the crystal's structure and ground state.", "r²SCAN can choose the wrong magnetic order, or give one to a crystal that really has none."], "caution": "The crystal's structure or ground state is in some doubt; see the notes after the results.", "values": {"refractive_index_at_long_wavelengths": 3.15, "electronic_permittivity": 9.93, "refractive_index_at_589_nm": 4.44, "refractive_index_at_589_nm_by_polarisation": {"across c": 4.08, "along c": 5.1}, "birefringence_at_long_wavelengths": 0.116, "birefringence_at_589_nm": 1.018, "abbe_number": null, "onset_of_direct_absorption_at_1_per_μm_eV": 1.91, "onset_above_band_gap_eV": 0.55, "onset_of_direct_absorption_at_10_per_μm_eV": 2.12, "direct_absorption_at_589_nm_per_μm": 7.4, "efficiency_of_an_ideal_solar_cell_0.5_μm_thick_by_direct_absorption_percent": 16.5}, "structure": {"cell": {"a": 6.177, "c": 16.871}, "sites": [["Mn", "3a", 0, 0, 0], ["Cr", "3a", 0, 0, 0.1916], ["Cr", "3a", 0, 0, 0.6919], ["Hf", "3a", 0, 0, 0.5035], ["S", "9b", 0.0302, 0.6866, 0.2678], ["S", "9b", 0.0301, 0.3469, 0.7668]], "relaxed_in": "r²SCAN", "starting_structure": "a calculated one from the Alexandria database"}, "ground_state": {"method": "r²SCAN", "program": "dft", "energy_above_hull_meV_per_atom": 101, "magnetic_order": "ferrimagnetic"}, "notes_on_the_results": {"notes": ["Every transition is moved up by 0.67 eV, which makes the least direct gap 1.83 eV, as in HSE06. The band gap in HSE06 is 1.36 eV, and without a phonon or the flip of a spin nothing is absorbed between the two.", "The transition across r²SCAN's least direct gap, at the zone-boundary point k = (0, 0.5, 1), is forbidden or nearly so: its Kane energy 2|p|²/m is under 0.01 eV. The first transition at that point whose mean Kane energy is 1 eV or more lies 2.19 eV higher.", "Some polarisation reaches 1 per μm at 1.89 eV, and at 2.02 eV all of them do, a spread of 0.13 eV. By axis, it is first reached at 1.89 eV across c and 2.02 eV along c.", "Up to 9 eV, the mean ε₂, smoothed by 0.1 eV, has peaks of 10 at 2.5 eV, 11 at 3.5 eV and 6.1 at 7.2 eV.", "Light of 589 nm lies above the direct gap, so the index there is the real part of a complex one, which we haven't tested and which can change fast with the wavelength. The mean index doesn't rise from 656 nm to 486, where it is 3.94 and 3.56, so it has no Abbe number.", "Sunlight (AM1.5G) offers 34.4 mA/cm² above the band gap of 1.36 eV, of which a film 500 nm thick on a mirror, with no reflection at its front, absorbs 17.2 by direct transitions. With only the radiative loss of a perfect absorber with that gap, a film's efficiency would be 16.5%.", "The remaining notes are on the crystal's structure and ground state.", "Without a U, the gap in r²SCAN of a compound with moments on an open d shell can be several times too narrow."]}, "run_times": {"this_property": ["HSE06 single point with band energies (10 atoms, 50 k-points, bands at 3 k-points, spin-polarised): 49 s on 16 vCPUs (AMD EPYC).", "r²SCAN single point with independent-particle optics (10 atoms, 6×6×6 k-mesh, 110 bands, k·p interpolation between the k-points, spin-polarised): 2.4 min on 4 vCPUs (AMD EPYC).", "r²SCAN single point with independent-particle optics (10 atoms, 6×6×6 k-mesh, 1 k-point for the optics, 35 empty bands, spin-polarised): 27 s on 16 vCPUs (AMD EPYC).", "Together these used 30 vCPU-minutes."]}}